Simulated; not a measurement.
{"step": "Rh(CH2CHCHCH2)(Cp)* → Rh(CH2CHCCH2)(Cp)* + H*", "covered_by": "O*, 16 in the cell, or 10.2 a nm²", "abbreviations": {"Cp": "cyclopentadienyl, C5H5"}, "face": "Rh(111)", "about": "Part of a network of reactions for the thermal atomic layer deposition of Rh on itself. The slab was cut from the crystal at rev-vdW-DF2's lattice (a = 3.811 Å), and is 6.6 Å thick, with its lowest 50% of atoms held. In rev-vdW-DF2's tests of this slab with Cl, CO and an adatom, a finer k-mesh than the energies' moved an energy of adsorption by up to 0.01 eV (0.6%), a wider cell (where the site was the same) by 0.04 eV (2.1%), and more held layers by 0.06 eV (3.0%), where the percentages are of those energies' mean size. The clean slab has no moment in rev-vdW-DF2, but r²SCAN+rVV10 has a magnetic state that is 3 meV an atom lower, which isn't used.", "method": "Plane-wave PAW DFT in our DFT code. rev-vdW-DF2 made the structures and vibrations, from starts that learned potentials proposed, and r²SCAN+rVV10, optB88-vdW and RPBE are single points on those structures. optB88-vdW is close kin to rev-vdW-DF2, so their agreement shows little. RPBE has no dispersion, so it binds large fragments too weakly, to the slab and to each other. A star marks what is adsorbed. Energies are electronic, with no zero-point energy unless they say so. PET-MAD ran with D3 dispersion. The slab is Rh100, with its lowest 50 atoms held, in a cell of 1.57 nm² by 27.5 Å, with a dipole correction. Its k-mesh is 2×2 shifted for structures and 3×3 for energies, which are extrapolated from a Gaussian smearing of 0.2 eV. Each energy had a search for lower electronic states. rev-vdW-DF2's also tested for a magnet, and the other methods have spin only where it found one. In a bond or a structure the slab's atoms are marked (s) and the layer's (l), and z is from the slab's highest atom under the layer alone. Atoms count as bonded within 1.22 times the sum of their covalent radii plus 0.1 Å, and hollows of different stacking aren't told apart. Wavenumbers are with the slab held still, so by the reduced mass the stretch of a bond to one of its atoms is too low, by up to about half where that atom is much the lighter. The layer is held still too, so the stretch of a heavy atom's bond to one of its light atoms can be several times too low. The layer's copies are spectators, and whatever the equation names is added to them. Every structure has that same count, which stay whole on the slab but are arranged anew, and its energy is taken against the layer alone, as its own search arranged it, which needn't be the lowest way. What is added can squeeze the spectators into the rest of a small cell, which can cost more than on a wide face at this coverage. Only a metal atom that is added, bare or in a complex, may bond to spectators, and not if one of its ligands is their like. Any other bond to one counts as another species, and so as another step. Whether such a layer would form, or last at a process's temperature, isn't tested here. Each reactant and product is at its lowest found, in a cell of its own with the whole layer. But Rh(CH2CHCHCH2)(Cp)* was sought by landing the free molecule, so a lower form may lie behind a barrier. A path may pass through such a form, and the values still count from the given one.", "the_layer_alone_in_rev-vdW-DF2": {"copies_by_their_bonds": {"O to 3 Rh": 16}}, "search": "The learned potential PET-MAD began 18 scans and 40 guesses with the bonds half made, tried tops in 160 further arrangements of the spectators, and refined the lowest. DFT tried 1 of its lowest paths, and a lower one may exist. Moves between sites, of the spectators too, are taken to be faster than the step.", "known_errors": ["Against 15 barriers of small molecules on Ru, Rh, Ir and NiAl, derived from measurements (three are those of functionals that match molecular beams, one of them RPBE), the mean absolute error was 0.41 eV (46% of the mean size) in rev-vdW-DF2, 0.50 (55%) in r²SCAN+rVV10, 0.35 (39%) in optB88-vdW and 0.16 (18%) in RPBE. On average rev-vdW-DF2 put the 7 from the gas 0.56 eV (77%) too low, the 5 splittings on the surface 0.29 eV (31%) too low and the 3 recombinations 0.28 eV (22%) too high. In rev-vdW-DF2, 29 differences between them of over 0.2 eV (0.87 on average) were 58% off, and 86% had the right sign. So rev-vdW-DF2 missed our pass mark (0.2 eV and 25%, with differences under 50% off and 85% right in sign). RPBE met it. Trends between faces are barely tested. No measured case had a halogen, a precursor or a large ligand, or was on Mo or a silicide.", "In all 26 whole reactions that were checked against tabulated enthalpies (of metal halides, carbonyls and RuO₄), all four methods put the way from the gaseous precursor to the film too far uphill, by a mean 1.6 to 1.9 eV a molecule (47% to 57% of the mean size). Their spread doesn't show this error, and how it's shared among the steps is unknown.", "That check is of clean faces. Among spectators only two values were checked, water's binding among O on Ru and CO's barrier to burning among O on Rh (with 0.44 of a layer, against the measured 0.5), and the mean absolute error was 0.18 eV (20% of the mean size) in rev-vdW-DF2, 0.33 (37%) in r²SCAN+rVV10, 0.18 (21%) in optB88-vdW and 0.27 (30%) in RPBE. These are too few for a pass.", "A lower arrangement may exist. A fragment that is no step's reactant has seldom had such a start.", "Of 161 random states and tops on covered faces, a search twice as long from another seed found one lower by over 0.1 eV for 29 (18%), by 1.12 eV at most, and only a higher one for 25. It found one for 1 of the 2 that had none.", "In 14 random cases with no spin in the narrower cells, VASP's r²SCAN+rVV10 gave the saddles' heights over their two ends within 0.008 eV of this program's on average (1.0% of their mean size), and 0.04 eV at worst."], "outcome": "The top is a saddle that was converged on DFT's forces, with a negative curvature along its mode. DFT relaxations from its two sides gave the structures before and after it. Those could stop at 0.05 eV/Å, so either may be a shelf and no true minimum.", "top_above_the_reactants_eV": {"covered": {"rev-vdW-DF2": 1.2, "r²SCAN+rVV10": 1.68, "optB88-vdW": 1.16, "RPBE": 0.02, "range": "1.66 eV, 164% of their mean size (0.52 eV without RPBE)"}, "clean": {"rev-vdW-DF2": 0.65, "r²SCAN+rVV10": 0.6, "optB88-vdW": 0.76, "RPBE": 0.89}}, "top_above_the_free_molecule_eV": {"covered": {"rev-vdW-DF2": -0.39, "r²SCAN+rVV10": -0.76, "optB88-vdW": -0.47, "RPBE": 1.38, "range": "2.14 eV, 285% of their mean size (0.37 eV without RPBE)", "signs": "differ, but only by RPBE's"}, "clean": {"rev-vdW-DF2": -2.18, "r²SCAN+rVV10": -2.69, "optB88-vdW": -2.04, "RPBE": 0.31}}, "rise_of_the_top_from_the_clean_face_eV": {"rev-vdW-DF2": 1.79, "r²SCAN+rVV10": 1.92, "optB88-vdW": 1.57, "RPBE": 1.07, "range": "0.85 eV, 54% of their mean size (0.35 eV without RPBE)", "signs": "agree"}, "rates": {"about": "By transition-state theory, at kT/h over the highest in free energy of the top and the two sides, with no tunnelling, diffusion or count of equivalent paths. Where two fragments meet, a constant is per site, and is to be multiplied by both coverages. The adsorbate's atoms vibrate harmonically on a rigid slab, with imaginary modes and those under 50 cm⁻¹ raised to that, which understates the entropy of what is loosely bound. They leave out the layer's own vibrations and the entropy of its arrangements. The products apart have no energy here, so no rise to them is counted.", "°C": [200, 300, 400], "forward": {"rev-vdW-DF2_zero_point_change_to_the_top_eV": -0.17, "rev-vdW-DF2_prefactor_over_the_top_at_300_°C_per_s": "1.6e+14", "log10_rate_constant_per_s": {"rev-vdW-DF2": [3.1, 5.1, 6.6], "r²SCAN+rVV10": [-2.0, 1.0, 3.0], "optB88-vdW": [3.6, 5.5, 6.9], "RPBE": [13.0, 13.1, 13.1], "range": [15.0, 12.1, 10.1], "range_without_RPBE": [5.6, 4.5, 3.9]}}, "from_the_gas": {"about": "Of an ideal gas that is trapped at every collision, and then either leaves or takes this step, on 15 sites a nm². It assumes a free way to where the path begins, which may be a ready hole in the layer, so the real chance may be orders of magnitude lower.", "collisions_per_site_and_s_at_10_Pa": [5400.0, 4900.0, 4500.0], "log10_chance_per_collision_if_the_way_in_is_free": {"rev-vdW-DF2": [-0.1, -0.4, -0.8], "r²SCAN+rVV10": [0.0, 0.0, 0.0], "optB88-vdW": [0.0, -0.1, -0.3], "RPBE": [-21.0, -18.2, -16.3], "range": [21.0, 18.2, 16.3], "range_without_RPBE": [0.1, 0.4, 0.8]}}}, "in_rev-vdW-DF2": {"apart": {"Rh(CH2CHCHCH2)(Cp)*": "Rh to 3 Rh; C to 1 Rh (×5); Rh to a spectator's O"}, "along_the_path": {"before": {"eV_against_the_top_on_the_structures_mesh": -0.53, "parting_C7–H8_Å": 1.14, "bonded": "C to 1 Rh; H to 1 Rh"}, "top": {"eV_against_the_top_on_the_structures_mesh": 0.0, "parting_C7–H8_Å": 1.73, "bonded": "C to 1 Rh; H to 2 Rh"}, "after": {"eV_against_the_top_on_the_structures_mesh": -0.14, "parting_C7–H8_Å": 2.29, "bonded": "C to 1 Rh; H to 3 Rh"}}, "at_the_top": {"bonds_to_the_slab_Å": {"C7–Rh(s)": [2.1], "H8–Rh(s)": [1.71, 1.96]}, "own_bonds_Å": {"Rh1–C2": 2.16, "Rh1–C5": 2.12, "C2–C5": 1.42, "Rh1–C7": 2.16, "C5–C7": 1.45, "Rh1–C9": 2.15, "C7–C9": 1.43, "Rh1–C12": 2.2, "Rh1–C14": 2.23, "C12–C14": 1.44, "Rh1–C16": 2.27, "C14–C16": 1.42, "Rh1–C18": 2.23, "C16–C18": 1.43, "Rh1–C20": 2.21, "C12–C20": 1.43, "C18–C20": 1.43}, "bader_charge_e": 0.39, "bader_charges_e": {"Rh1": 0.53, "C2": -0.09, "C5": -0.06, "C7": -0.2, "C9": -0.1, "C12": -0.09, "C14": -0.09, "C16": -0.05, "C18": -0.09, "C20": -0.08}, "work_function_eV": {"the_layer_alone": 6.56, "with_it": 5.19}, "wavenumbers_cm-1": "736i 30 35 58 66 77 106 123 191 213 287 312 336 349 378 392 434 477 562 563 599 626 723 741 789 805 812 812 823 868 888 894 908 919 934 984 1001 1023 1038 1041 1062 1103 1188 1243 1264 1307 1329 1335 1358 1398 1410 1421 1456 3001 3035 3073 3099 3117 3141 3146 3153 3160 3170", "to_the_nearest_spectators_Å": ["H11–O(l) 2.35", "H6–O(l) 2.38", "H17–O(l) 2.45"], "structure_Å": "Rh1 0.00 0.00 3.70; C2 -1.74 1.22 4.10; H3 -2.52 0.54 4.47; H4 -1.61 2.13 4.67; C5 -1.40 1.26 2.72; H6 -1.07 2.19 2.26; C7 -1.33 0.01 2.00; H8 0.08 -0.33 1.06; C9 -1.53 -1.18 2.77; H10 -2.41 -1.25 3.42; H11 -1.20 -2.14 2.37; C12 0.89 -0.10 5.71; H13 0.31 0.08 6.61; C14 1.62 0.88 4.95; H15 1.68 1.95 5.17; C16 2.26 0.22 3.87; H17 2.87 0.69 3.10; C18 1.90 -1.16 3.92; H19 2.20 -1.93 3.21; C20 1.07 -1.37 5.07; H21 0.65 -2.31 5.39; Rh(s) -1.13 0.02 -0.09; Rh(s) 1.56 0.08 -0.16; O(l) -2.46 -3.68 1.12; O(l) 0.06 3.93 1.08; O(l) 2.98 -0.64 1.04"}}, "notes": ["The two faces' tops are bound in unlike ways, so their difference includes a change of path.", "In RPBE the reactant lies above the free molecule at this structure, so barriers and rates from that state mean little there."], "doubts": ["The barrier to getting through the layer from the gas has no estimate here, and may be what limits this step.", "Some of these results are doubtful; see the notes after them."], "notes_on_the_results": {"doubts": ["Rh(CH2CHCHCH2)(Cp)* has a ring that lies on the surface, and holds its Rh by only one carbon, so it's well on the way to splitting.", "Rh(CH2CHCHCH2)(Cp)* on the clean face has a ring that lies on the slab, and holds its Rh by only one carbon, so it's well on the way to splitting.", "In rev-vdW-DF2 2 of 5 starts of Rh(CH2CHCHCH2)(Cp)* on the clean face didn't stay as they were. The lowest of those became Rh(CH2CHCHCH2)* + (Cp)*, 0.44 eV below the given state, which may be short-lived."]}, "run_times": ["a search for a fragment's layers with the learned potential PET-MAD (133 atoms): 1,316 s on 16 vCPUs (AMD EPYC).", "anneals by molecular dynamics, and relaxations with a learned potential, and not DFT (116 atoms): 147 s on one shared H100.", "relaxations with a learned potential, and not DFT (116 atoms): 1 s on one shared H100.", "rev-vdW-DF2 relaxation of a slab in our DFT code, 4 runs (116 atoms): 80 to 96 s each on 16 vCPUs (AMD EPYC).", "rev-vdW-DF2 single point on a slab in our DFT code, with a search for lower electronic states, 4 runs (116 to 137 atoms): 58 to 1,560 s each on 16 vCPUs (AMD EPYC, Intel Xeon).", "a search for a fragment's poses with the learned potential PET-MAD (121 atoms): 1,165 s on 16 vCPUs (AMD EPYC).", "a search for a step's saddles with the learned potential PET-MAD, 2 runs (121 to 137 atoms): 2,481 to 3,547 s each on 16 vCPUs (AMD EPYC, Intel Xeon).", "a search for a fragment's poses among spectators with the learned potential PET-MAD (137 atoms): 1,156 s on 16 vCPUs (AMD EPYC).", "rev-vdW-DF2 search for a saddle and its ends in our DFT code, with the learned potential PET-MAD choosing the steps (137 atoms): 2,666 s on 16 vCPUs (Intel Xeon).", "r²SCAN+rVV10 single point on a slab in our DFT code, with a search for lower electronic states, 2 runs (116 to 137 atoms): 560 to 601 s each on 16 vCPUs (AMD EPYC).", "optB88-vdW single point on a slab in our DFT code, with a search for lower electronic states, 2 runs (116 to 137 atoms): 154 to 192 s each on 16 vCPUs (AMD EPYC).", "RPBE single point on a slab in our DFT code, with a search for lower electronic states, 2 runs (116 to 137 atoms): 108 to 140 s each on 16 vCPUs (AMD EPYC).", "rev-vdW-DF2 force constants of an adsorbate by finite differences in our DFT code, 4 runs (137 atoms): 1,210 to 2,847 s each on 16 vCPUs (AMD EPYC, Intel Xeon)."]}